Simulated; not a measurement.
{"formula": "RuP4", "space_group": "P-1", "property": "relaxed structure and ground state", "method": {"name": "HSEsol", "program": "dft", "in_general": "The crystal is relaxed with density functional theory in a plane-wave PAW code, using HSEsol, a hybrid of PBEsol with a quarter of exact exchange at short range, with spin. DFT starts from a learned potential's guess (PET-MAD or PET-OMat) where that lies near the starting structure, and from the starting structure too where the guess goes far. A few collinear magnetic orders are tried wherever a moment survives, and the relaxation keeps the starting symmetry unless such an order lowers it. All this is at 0 K, for perfectly ordered crystals, without zero-point energy, spin–orbit coupling, a Hubbard U or long-range dispersion forces. Here r²SCAN relaxes each crystal first and searches its magnetic orders. HSEsol then relaxes it again on a coarser k-mesh, and its energy is corrected to the usual mesh by the change that r²SCAN shows between the two. In HSE06, where we tested it, that leaves an error of about 2 meV per atom in an insulator, and up to 20 in a metal. Where both functionals give a crystal no moments and a gap of over 0.15 eV, and r²SCAN shows that the coarser mesh displaces its structure, that is corrected in the same way.", "caveats": ["HSEsol keeps HSE06's screening length, which HSE06's authors chose partly by its agreement with 13 solids' measured band gaps, and this crystal may have been among them."]}, "values": {"volume_Å3_per_atom": 15.1, "density_g_per_cm3": 4.95, "formation_energy_eV_per_atom": -0.658, "band_gap_eV": 1.91, "least_direct_gap_eV": 2.15, "magnetic_order": "none"}, "structure": {"cell": {"a": 4.676, "b": 7.099, "c": 7.465, "alpha": 111.2, "beta": 90.37, "gamma": 100.39}, "sites": [["Ru", "1a", 0, 0, 0], ["Ru", "2i", 0.0589, 0.6267, 0.3285], ["P", "2i", 0.1769, 0.1615, 0.7855], ["P", "2i", 0.2042, 0.7035, 0.8746], ["P", "2i", 0.272, 0.4279, 0.4517], ["P", "2i", 0.3411, 0.9137, 0.5626], ["P", "2i", 0.3915, 0.1686, 0.2315], ["P", "2i", 0.4021, 0.6317, 0.099]], "relaxed_in": "HSEsol", "starting_structure": "a measured one from the Crystallography Open Database", "before_relaxation": {"space_group": "P-1", "cell": {"a": 4.713, "b": 7.145, "c": 7.519, "alpha": 111.08, "beta": 90.35, "gamma": 100.48}, "sites": [["Ru", "1a", 0, 0, 0], ["Ru", "2i", 0.0583, 0.6206, 0.3286], ["P", "2i", 0.178, 0.1622, 0.7852], ["P", "2i", 0.2048, 0.7039, 0.8751], ["P", "2i", 0.2729, 0.4271, 0.4511], ["P", "2i", 0.3405, 0.9144, 0.563], ["P", "2i", 0.3914, 0.1679, 0.2315], ["P", "2i", 0.4021, 0.6317, 0.099]]}}, "measured": ["Measured at an unlisted temperature: a = 4.713 Å, b = 7.145 Å, c = 7.519 Å, α = 111.08°, β = 90.35° and γ = 100.48° (Braun and Jeitschko, Zeitschrift für anorganische und allgemeine Chemie 445, 157, 1978; COD 1534314). The relaxed volume is 2.2% smaller. In the measured cell, the relaxed fractional coordinates put every atom within 0.05 Å of its measured place."], "notes_on_the_results": {"notes": ["Relaxed RuP₄: space group P-1, 15 atoms in the primitive cell, 15.10 Å³ per atom, 4.95 g/cm³", "Neighbours: Ru1 and Ru2 have 6 P at 2.30 to 2.39 Å [RuP₆ octahedron, angles 78 to 100°]. P1, P2 and P3 have 2 P at 2.14 to 2.22 Å and 2 Ru at 2.30 to 2.39 Å. P4, P5 and P6 have 3 P at 2.14 to 2.27 Å and 1 Ru at 2.32 to 2.36 Å. The shortest Ru–Ru distance is 3.62 Å.", "Formation energy: −0.658 eV per atom, from hcp Ru (space group P6_3/mmc) and black P (space group Cmce; measured enthalpies usually start from red P or else from white P, which lies higher).", "Magnetism: no moments.", "r²SCAN had relaxed the crystal to 15.61 Å³ per atom.", "Band gap (HSEsol): 1.91 eV, indirect, from a point near k = (−0.25, 0.39, 0.26) to a point near k = (−0.19, 0.06, 0.37). At their nearest, the two edges' k-points lie 0.29 Å⁻¹ apart. The least direct gap is 2.15 eV, at a point near k = (−0.22, 0.33, 0.2). On this structure r²SCAN's gap is 1.35 eV, and its least direct gap is 1.55 eV. Here k is in the reciprocal axes of the conventional cell."]}, "run_times": {"this_calculation": ["r²SCAN single point, 3 runs (15 atoms): from 6 s (180 k-points) to 14 s (288 k-points) on 16 vCPUs, summing to 29 s.", "r²SCAN single point (15 atoms, 36 k-points): 6 s on 4 vCPUs (AMD EPYC).", "r²SCAN relaxation (15 atoms, 45 k-points, 6 steps): 5 s on 16 vCPUs (AMD EPYC).", "HSEsol relaxation (15 atoms, 36 k-points, 6 steps): 4.7 min on 16 vCPUs (Intel Xeon).", "r²SCAN single point with band energies, 2 runs (15 atoms, 45 k-points): 6 s (bands at 84 k-points) and 10 s (bands at 186 k-points) on 16 vCPUs (Intel Xeon).", "r²SCAN single point with band energies (15 atoms, 45 k-points, bands at 15 k-points): 7 s on 4 vCPUs (AMD EPYC).", "HSEsol single point with band energies (15 atoms, 72 k-points, bands at 9 k-points): 4.2 min on 16 vCPUs (Intel Xeon).", "Together these used 2.6 vCPU-hours."]}}